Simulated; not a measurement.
{"formula": "Li2FeV(PO4)2F2", "space_group": "P-1", "property": "band gap", "method": {"name": "HSE06, without phonons or spin–orbit coupling", "program": "dft", "known_error": "In our tests on 44 magnetic insulators of 3d metals, HSE06 missed the measured gap, mostly an edge of absorption, by 0.7 eV on average, and was usually too wide."}, "notes": ["Whether the gap is direct is judged in the zone of the magnetic cell, which is twice as large as the crystal's primitive cell and folds its bands.", "Excitations within a partly filled d shell can absorb light far below this gap.", "The remaining notes are on the crystal's structure and ground state.", "r²SCAN+U can choose the wrong magnetic order, or give one to a crystal that really has none."], "structure": {"cell": {"a": 5.145, "b": 5.311, "c": 7.283, "alpha": 106.95, "beta": 108.61, "gamma": 98.01}, "sites": [["Li", "2i", 0.2695, 0.6182, 0.6856], ["Fe", "1a", 0, 0, 0], ["V", "1b", 0, 0, 0.5], ["P", "2i", 0.3219, 0.6405, 0.2638], ["O", "2i", 0.1234, 0.6628, 0.3879], ["O", "2i", 0.2479, 0.7847, 0.1095], ["O", "2i", 0.3128, 0.3406, 0.1606], ["O", "2i", 0.3688, 0.2397, 0.5778], ["F", "2i", 0.1334, 0.9299, 0.7655]], "relaxed_in": "r²SCAN+U (U = 2.5 eV on Fe and 1 eV on V)", "starting_structure": "a calculated one from the Alexandria database"}, "values": {"band_gap_eV": 2.77, "gap_type": "indirect", "least_direct_gap_eV": 2.81, "sizes_of_the_largest_moments_within_atomic_spheres_μB": {"Fe": 4.11, "V": 1.53}}, "ground_state": {"method": "r²SCAN+U", "program": "dft", "energy_above_hull_meV_per_atom": 0, "band_gap_eV": 1.51, "magnetic_order": "antiferromagnetic"}, "run_times": {"this_property": ["HSE06 single point with band energies (32 atoms, 24 k-points, bands at 5 k-points, spin-polarised): 67 s on 16 vCPUs (AMD EPYC)."]}}